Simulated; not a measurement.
{"material": "amorphous SiO₂/largely crystalline HfO₂ with an oxide layer of 75% Al and 25% B", "family": "dipole layers between amorphous silica and largely crystalline hafnia", "design": {"dopant": "Al", "codopant": "B", "share": 25}, "added_cations_1e14_per_cm2": {"Al": 5.44, "B": 1.81}, "method": "Learned potentials made this structure. NEP89 quenched the two films, and PET-MAD relaxed them, and then, with every mass set to 25 u, melted the middle of the stack at 5000 K, held it at 3200 K for 4.5 ps, cooled it to 1400 K in 9 ps and then to 100 K, and relaxed it. r²SCAN at 500 eV (PAW, Γ point, dipole correction) then relaxed it for up to 12 steps, towards 0.12 eV/Å. Atoms tagged 0 stayed where the potentials put them, and those tagged 2 moved as one body. The undoped stacks' and crystalline oxides' values were calculated beforehand in the DFT code, with the same PAW files. A threshold shift is the vacuum step of a blank, which is the same stack with a layer of HfO₂, less this stack's.", "check_against_measurements": "This method missed its check: for six elements, differences between mean shifts were 0.32 V off, where 0.25 was allowed and predicting no change gives 0.44. That supports a large change's direction, and not its size. The other quantities are unchecked. Measured with Al alone, in other stacks: +40 mV for each 10¹⁴/cm² (Suarez-Segovia et al., IEEE Electron Device Letters), and +0.12 V for 0.56 nm of its oxide (Zheng et al., IEEE Transactions on Electron Devices, 2022). No measured shift was compared for B.", "limits": "There is no silicon channel, gate metal or fixed charge, and the layer was put at the interface by hand. The potentials have no explicit long-range electrostatics. PET-MAD's energies favour large dipoles more than r²SCAN's do, so it probably exaggerates differences between layers. The slab's free faces can set its gap. The melt's height is fixed by an assumed volume for each oxide, which the added thickness mostly repeats.", "note": "This is one small glass. Its step scatters from glass to glass by 0.6 to 1.2 V, depending on the layer, so only the mean of many is a prediction. A state's shares are as the DFT code divides it among the atoms, and another division would give other shares.", "zero_of_the_shifts": "The blank only adds HfO₂ to HfO₂, which should shift nothing, yet its vacuum step lies 0.26 ± 0.05 V from that of the stack with no layer, for an unknown cause. So the zero of these shifts is unsure by about that much, and those from the blank were mostly more negative than the measured ones.", "threshold_shift_of_all_cells_V": {"mean": 0.13, "standard_error": 0.077, "cells": 128, "mean_from_the_stack_with_no_layer": 0.394}, "r2SCAN": {"vacuum_step_hafnia_less_silica_eV": -1.115, "slab_gap_eV": 3.943, "highest_filled_state_shares": {"O": 0.94, "Si": 0.0, "Hf": 0.05, "B": 0.0, "Al": 0.0}, "lowest_empty_state_shares": {"O": 0.41, "Si": 0.01, "Hf": 0.58, "B": 0.0, "Al": 0.0}, "threshold_shift_V": -0.493, "largest_force_left_eV_per_angstrom": 0.506, "dopants": {"Al": {"effective_coordination_number": 4.1, "oxygen_bond_angstrom": 1.773, "share_of_its_oxygens_on_Si": 0.45, "share_of_its_oxygens_on_Hf": 0.5}, "B": {"effective_coordination_number": 2.92, "oxygen_bond_angstrom": 1.373, "share_of_its_oxygens_on_Si": 0.17, "share_of_its_oxygens_on_Hf": 0.5}}, "Si_O_Si_bridges": 40, "oxygens_on_one_Si": 16, "O_O_bonds": 0}, "structure_from_the_learned_potentials": {"cell_angstrom": [10.5, 10.5, 28.0], "elements": "O O O Si O Si O Si O O O Si Si O Si O Si O O Si O O O Si Si O O O Si Si O Si O Si O Si O Si O Si O O Si O Si O O O O Si O O O O O O O O O O Si O Si O Si O O O O O Si O Hf Hf O Hf O O O O O O Hf O Hf Hf O Hf O Hf O O O O O Hf Hf Hf O O Hf O Hf O O O O Hf Hf O O O Hf O O O Hf O O Hf O O O Hf O O O O O O Hf O Hf O O O Hf O O Hf O O Hf O O O B O Al B Al O O O O O Al Al Al O O O Al O", "tags": "11101001101000111110100100000011100101010110010010110101001111001000111022211212212212111122111211121212112121212212112221222121211121221212122111111111111111111111", "positions_angstrom": [[2.37, 5.48, 9.482], [2.011, 0.524, 9.519], [4.549, 0.233, 9.618], [3.048, 6.274, 8.262], [5.919, 6.06, 9.839], [3.704, 4.766, 5.796], [3.866, 1.414, 7.307], [3.239, 0.418, 10.565], [9.875, 7.717, 15.138], [5.513, 8.206, 5.182], [5.708, 0.723, 15.332], [8.765, 9.824, 6.114], [5.03, 0.634, 8.124], [2.208, 0.648, 5.358], [0.656, 8.339, 14.267], [3.468, 1.686, 11.514], [5.671, 7.304, 8.796], [7.993, 9.846, 11.109], [9.729, 1.002, 12.026], [8.962, 6.721, 6.306], [2.875, 9.707, 11.614], [8.94, 5.704, 7.585], [10.147, 10.12, 5.27], [2.091, 8.312, 11.341], [7.987, 1.631, 8.101], [7.657, 6.452, 5.335], [0.04, 3.918, 8.743], [5.44, 9.821, 7.232], [5.764, 9.775, 5.625], [8.961, 4.293, 8.382], [7.429, 9.821, 16.773], [7.157, 8.511, 10.851], [1.636, 3.332, 10.654], [3.611, 1.467, 5.706], [2.461, 5.691, 5.194], [7.937, 5.291, 13.502], [8.666, 0.412, 7.304], [7.138, 10.49, 15.259], [1.766, 6.825, 7.44], [1.032, 9.836, 9.014], [6.324, 6.992, 7.379], [8.082, 4.564, 9.719], [2.767, 3.109, 11.782], [6.371, 1.542, 8.174], [6.106, 6.777, 5.774], [8.478, 1.581, 9.668], [8.414, 3.063, 7.452], [5.112, 5.533, 5.37], [1.479, 8.462, 9.835], [1.471, 6.856, 5.831], [6.405, 8.596, 9.417], [10.088, 10.127, 9.64], [4.819, 0.511, 5.03], [2.705, 1.211, 15.071], [8.879, 8.308, 6.711], [3.851, 4.271, 11.898], [3.632, 4.993, 7.417], [3.628, 3.132, 5.384], [3.089, 7.112, 11.532], [8.276, 0.956, 14.636], [9.11, 0.441, 10.646], [7.107, 5.064, 12.114], [1.202, 9.896, 5.776], [1.726, 8.403, 5.297], [7.315, 5.668, 10.613], [1.096, 9.805, 7.381], [4.09, 7.516, 8.46], [7.354, 10.024, 5.298], [7.087, 6.115, 17.014], [1.923, 3.066, 13.212], [1.044, 4.601, 9.845], [10.402, 6.494, 5.564], [4.113, 9.461, 22.536], [9.37, 9.456, 22.548], [5.26, 0.708, 22.97], [3.509, 7.896, 16.281], [1.61, 4.246, 19.328], [0.334, 2.456, 21.152], [9.472, 5.611, 13.251], [5.585, 5.96, 21.151], [5.256, 4.211, 22.965], [4.204, 4.13, 19.16], [4.109, 5.958, 22.536], [8.116, 2.456, 20.965], [5.521, 0.91, 17.614], [1.451, 0.708, 21.434], [7.405, 4.169, 19.264], [0.574, 7.458, 17.598], [9.426, 0.57, 18.8], [8.095, 5.973, 18.847], [0.337, 9.458, 21.153], [8.111, 5.96, 20.964], [1.729, 0.735, 19.311], [5.727, 7.676, 16.038], [4.551, 5.937, 16.978], [1.446, 7.707, 21.43], [5.557, 7.841, 13.774], [3.053, 2.476, 18.793], [7.138, 7.737, 19.351], [2.82, 0.713, 22.909], [2.889, 9.651, 18.823], [0.013, 7.702, 22.963], [3.264, 5.758, 18.846], [5.256, 7.708, 22.967], [7.251, 9.119, 14.415], [4.25, 0.666, 19.158], [8.074, 0.708, 22.927], [7.992, 7.79, 15.856], [4.11, 2.458, 22.538], [4.15, 9.912, 16.942], [2.859, 5.954, 20.947], [4.39, 2.348, 17.25], [1.447, 4.206, 21.431], [2.865, 9.469, 20.948], [1.698, 2.867, 17.261], [5.591, 9.461, 21.156], [8.401, 2.293, 18.844], [1.845, 5.887, 17.325], [2.816, 4.209, 22.904], [9.368, 2.454, 22.548], [0.331, 5.955, 21.148], [9.083, 8.079, 17.673], [8.071, 7.709, 22.921], [6.701, 4.209, 21.447], [0.013, 4.205, 22.966], [7.38, 2.05, 17.08], [2.863, 2.456, 20.947], [6.903, 0.698, 19.244], [2.817, 7.71, 22.899], [9.954, 5.695, 18.165], [8.187, 9.57, 18.851], [9.62, 3.301, 17.472], [9.365, 5.954, 22.547], [1.288, 7.82, 19.353], [8.07, 4.207, 22.921], [8.12, 9.466, 20.966], [8.72, 2.759, 15.726], [0.017, 0.705, 22.968], [10.434, 1.972, 14.95], [6.705, 0.709, 21.451], [0.803, 7.899, 12.536], [5.59, 2.458, 21.157], [6.7, 7.709, 21.448], [4.375, 6.329, 13.904], [3.788, 7.761, 18.465], [8.063, 7.13, 10.826], [5.753, 6.455, 16.726], [7.88, 4.046, 14.545], [0.272, 6.136, 12.314], [1.574, 4.234, 13.864], [3.982, 0.163, 15.263], [1.925, 7.671, 14.977], [0.158, 5.612, 10.72], [0.364, 9.884, 14.133], [6.012, 8.34, 11.967], [1.234, 4.161, 15.141], [9.941, 0.764, 13.732], [1.604, 2.42, 15.54], [3.41, 5.783, 12.585], [7.293, 6.6, 14.263], [1.695, 5.424, 13.141], [4.14, 9.072, 14.524], [0.701, 4.323, 17.772], [1.847, 8.949, 17.122]]}, "structure_after_r2SCAN": {"cell_angstrom": [10.5, 10.5, 28.0], "elements": "O O O Si O Si O Si O O O Si Si O Si O Si O O Si O O O Si Si O O O Si Si O Si O Si O Si O Si O Si O O Si O Si O O O O Si O O O O O O O O O O Si O Si O Si O O O O O Si O Hf Hf O Hf O O O O O O Hf O Hf Hf O Hf O Hf O O O O O Hf Hf Hf O O Hf O Hf O O O O Hf Hf O O O Hf O O O Hf O O Hf O O O Hf O O O O O O Hf O Hf O O O Hf O O Hf O O Hf O O O B O Al B Al O O O O O Al Al Al O O O Al O", "tags": "11101001101000111110100100000011100101010110010010110101001111001000111022211212212212111122111211121212112121212212112221222121211121221212122111111111111111111111", "positions_angstrom": [[2.415, 5.416, 9.474], [1.931, 0.668, 9.518], [4.493, 0.383, 9.644], [3.048, 6.274, 8.262], [5.912, 6.092, 9.799], [3.704, 4.766, 5.796], [3.866, 1.414, 7.307], [3.165, 0.606, 10.57], [10.036, 7.743, 14.87], [5.513, 8.206, 5.182], [5.913, 0.852, 15.029], [8.765, 9.824, 6.114], [5.03, 0.634, 8.124], [2.208, 0.648, 5.358], [0.786, 8.443, 14.058], [3.279, 1.897, 11.535], [5.67, 7.341, 8.774], [8.029, 9.87, 11.08], [9.892, 1.022, 11.863], [8.962, 6.721, 6.306], [2.862, 9.87, 11.602], [8.94, 5.704, 7.585], [10.147, 10.12, 5.27], [2.17, 8.444, 11.282], [7.987, 1.631, 8.101], [7.657, 6.452, 5.335], [0.04, 3.918, 8.743], [5.44, 9.821, 7.232], [5.764, 9.775, 5.625], [8.961, 4.293, 8.382], [7.653, 9.982, 16.477], [7.19, 8.55, 10.758], [1.412, 3.611, 10.996], [3.611, 1.467, 5.706], [2.461, 5.691, 5.194], [7.954, 5.34, 13.367], [8.666, 0.412, 7.304], [7.338, 10.627, 14.965], [1.766, 6.825, 7.44], [1.062, 9.894, 8.99], [6.324, 6.992, 7.379], [8.085, 4.567, 9.721], [2.68, 3.331, 11.962], [6.371, 1.542, 8.174], [6.106, 6.777, 5.774], [8.511, 1.585, 9.642], [8.414, 3.063, 7.452], [5.112, 5.533, 5.37], [1.644, 8.555, 9.752], [1.471, 6.856, 5.831], [6.432, 8.65, 9.33], [10.086, 10.047, 9.579], [4.819, 0.511, 5.03], [2.938, 1.213, 14.698], [8.879, 8.308, 6.711], [3.775, 4.467, 12.043], [3.632, 4.993, 7.417], [3.628, 3.132, 5.384], [3.144, 7.239, 11.556], [8.478, 1.107, 14.39], [9.16, 0.427, 10.572], [7.01, 5.14, 12.052], [1.202, 9.896, 5.776], [1.726, 8.403, 5.297], [7.303, 5.707, 10.556], [1.096, 9.805, 7.381], [4.09, 7.516, 8.46], [7.354, 10.024, 5.298], [7.362, 6.274, 16.767], [1.994, 3.426, 13.564], [0.996, 4.701, 9.844], [10.402, 6.494, 5.564], [4.336, 9.653, 22.2], [9.592, 9.648, 22.212], [5.482, 0.9, 22.634], [3.692, 7.902, 16.032], [1.852, 4.453, 18.865], [0.556, 2.648, 20.815], [9.459, 5.592, 12.957], [5.808, 6.152, 20.815], [5.478, 4.402, 22.629], [4.447, 4.281, 18.931], [4.332, 6.149, 22.199], [8.338, 2.648, 20.629], [5.77, 1.113, 17.3], [1.673, 0.9, 21.097], [7.69, 4.366, 18.931], [0.806, 7.655, 17.266], [9.667, 0.727, 18.544], [8.416, 6.151, 18.542], [0.559, 9.649, 20.817], [8.333, 6.151, 20.628], [1.972, 0.938, 18.948], [5.946, 7.83, 15.876], [4.858, 6.029, 16.818], [1.668, 7.898, 21.093], [5.723, 7.885, 13.648], [3.296, 2.679, 18.432], [7.386, 7.899, 19.027], [3.042, 0.904, 22.573], [3.156, 9.855, 18.481], [0.235, 7.894, 22.627], [3.504, 5.902, 18.551], [5.478, 7.9, 22.63], [7.425, 9.233, 14.144], [4.499, 0.892, 18.843], [8.296, 0.9, 22.59], [8.188, 7.954, 15.641], [4.333, 2.649, 22.202], [4.411, 10.068, 16.686], [3.081, 6.146, 20.61], [4.669, 2.565, 16.922], [1.669, 4.398, 21.095], [3.087, 9.66, 20.612], [2.075, 3.122, 16.744], [5.813, 9.652, 20.82], [8.666, 2.461, 18.548], [2.211, 6.196, 16.901], [3.038, 4.401, 22.568], [9.59, 2.645, 22.212], [0.553, 6.147, 20.812], [9.327, 8.27, 17.394], [8.293, 7.9, 22.585], [6.924, 4.4, 21.111], [0.235, 4.396, 22.63], [7.664, 2.212, 16.782], [3.086, 2.647, 20.611], [7.135, 0.88, 18.931], [3.039, 7.902, 22.562], [10.233, 5.865, 17.71], [8.416, 9.758, 18.549], [9.924, 3.39, 17.246], [9.587, 6.146, 22.211], [1.461, 7.983, 19.03], [8.292, 4.399, 22.585], [8.342, 9.657, 20.629], [9.038, 2.932, 15.481], [0.239, 0.897, 22.632], [10.684, 2.018, 14.697], [6.928, 0.901, 21.114], [0.803, 8.062, 12.333], [5.812, 2.65, 20.821], [6.923, 7.901, 21.112], [4.364, 6.497, 14.032], [3.999, 7.928, 18.204], [8.079, 7.16, 10.737], [6.02, 6.603, 16.543], [7.936, 4.108, 14.396], [0.206, 6.331, 12.114], [1.302, 4.603, 14.008], [4.224, 0.219, 15.006], [2.099, 7.817, 14.668], [0.16, 5.904, 10.485], [0.486, 9.979, 14.026], [5.999, 8.363, 11.812], [0.64, 4.514, 15.162], [10.077, 0.824, 13.557], [1.864, 2.427, 15.139], [3.342, 5.989, 12.732], [7.431, 6.697, 14.112], [1.55, 5.668, 13.16], [4.344, 9.148, 14.294], [0.956, 4.514, 17.199], [2.112, 9.112, 16.796]]}, "run_times": ["melt and quench of 2 cells with the learned potential PET-MAD, 64 runs (164 atoms): 2,180 to 7,327 s each on 4 vCPUs (AMD EPYC, Intel Xeon).", "r²SCAN relaxation, 128 runs (164 atoms): 112 to 1,046 s each on 16 vCPUs (AMD EPYC, Intel Xeon).", "HSE06 single point, 4 runs (164 atoms): 366 to 703 s each on 16 vCPUs (AMD EPYC)."]}